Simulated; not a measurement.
{"formula": "La2CoCrO6", "space_group": "R-3", "property": "electronic permittivity and Born charges", "method": {"name": "HSE06 perturbation theory, with the ions held, on the structure from r²SCAN+U (U = 2.3 eV on Co and 1 eV on Cr), in its magnetic order", "program": "dft", "known_error": "In our tests of HSE06 on 15 magnetic insulators, beside four in which it gave no value or didn't finish, the electronic permittivity was typically 6% from the measured one, and no crystal's mean error was much over 10%, except in two compounds of Eu, whose values were 20 and 51% too high."}, "notes": ["The indices and the reflectance, at normal incidence, hold well below the gap and above the vibrations, and the polarisability is by Clausius and Mossotti's relation. A single permittivity is a mean over directions, and the single index and the reflectance follow from the mean electronic permittivity. The principal indices are listed lowest first, and the birefringence is their spread.", "Tensors have x along a and y in the plane of a and b, and a Born tensor is that of the atom at its site's listed position, with a row for each direction of the field.", "The structure's stability wasn't tested in HSE06.", "The remaining notes are on the crystal's structure and ground state.", "In our tests on oxides, the gap in r²SCAN with a U missed measured ones by 0.5 eV on average, and was about as often too wide as too narrow.", "r²SCAN+U can choose the wrong magnetic order, or give one to a crystal that really has none."], "values": {"electronic_permittivity": 5.42, "refractive_index": 2.33, "principal_refractive_indices": [2.298, 2.343, 2.343], "birefringence": 0.045, "reflectance_below_the_gap": 0.159, "electronic_polarisability_Å3_per_formula_unit": 16.3, "electronic_permittivity_tensor": [[5.49, 0, 0], [0, 5.49, 0], [0, 0, 5.28]], "born_charges_e": [{"site": "La", "mean": 4.3, "tensor": [[4.42, 0.02, 0], [-0.02, 4.42, 0], [0, 0, 4.06]]}, {"site": "Co", "mean": 3.01, "tensor": [[3.06, 0.15, 0], [-0.15, 3.06, 0], [0, 0, 2.92]]}, {"site": "Cr", "mean": 3.82, "tensor": [[3.89, -0.5, 0], [0.5, 3.89, 0], [0, 0, 3.7]]}, {"site": "O", "mean": -2.57, "tensor": [[-2.86, -0.35, 0.61], [-0.45, -2.4, 0.38], [0.66, 0.33, -2.46]]}]}, "structure": {"cell": {"a": 5.486, "c": 13.17}, "sites": [["La", "6c", 0, 0, 0.2494], ["Co", "3a", 0, 0, 0], ["Cr", "3b", 0, 0, 0.5], ["O", "18f", 0.0043, 0.444, 0.7493]], "relaxed_in": "r²SCAN+U (U = 2.3 eV on Co and 1 eV on Cr)", "starting_structure": "a calculated one from the Alexandria database"}, "ground_state": {"method": "r²SCAN+U", "program": "dft", "energy_above_hull_meV_per_atom": 0, "magnetic_order": "ferromagnetic"}, "run_times": {"this_property": ["HSE06 single point (10 atoms, 50 k-points, spin-polarised): 68 s on 16 vCPUs (AMD EPYC).", "HSE06 DFPT permittivity and Born charges with their ground state (10 atoms, 50 k-points, further k-points of its own for the field's response, spin-polarised): 2.9 min on 16 vCPUs (AMD EPYC).", "Together these used 65 vCPU-minutes."]}}